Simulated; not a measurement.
{"formula": "MgPd2", "space_group": "Pnma", "property": "Seebeck coefficient against doping and temperature", "of": {"carriers": "electrons"}, "method": {"name": "Boltzmann equation at a constant relaxation time, on r²SCAN's bands with spin–orbit coupling", "program": "The DFT code and BoltzTraP2 26.3.1", "known_error": "In our tests on six undoped semimetals at 300 K, it had the wrong sign in four, and missed the measured coefficients by 9 to 177 μV/K. In later tests with the DFT code on ScAs and WSi₂, whose bands overlap by over 1 eV, it had the right signs, and missed their small coefficients by up to 7 μV/K. Our only test on a doped crystal whose bands overlap by over 0.1 eV in r²SCAN was Cu₃SbSe₄, which is really a semiconductor, and there it missed measured coefficients by up to 340 μV/K."}, "notes": ["Each mass is that of one parabolic band with as many electrons and the same conductivity or Seebeck coefficient. Those are of the electrons alone, and count the undoped crystal's own among them.", "The values without an axis are for grains of all orientations side by side.", "While one sign of carrier conducts, the coefficient depends on how the relaxation time changes with energy, and not on its length. The second set of values has scattering in proportion to the density of states, which in doped crystals missed measurements by more, nearly always falling short, and sometimes had the wrong sign. Among undoped semimetals it had the measured sign in CoSi, NbP, NbAs, TaAs and ScAs, but on r²SCAN's bands not in Fe₂VAl.", "Doping only moves the Fermi level in the static crystal's bands, which is crude at 10²¹ per cm³. Phonon drag and polarons are left out, and whether the crystal can be so doped or so heated isn't calculated."], "caution": "Some of these results are doubtful; see the notes after them.", "structure": {"cell": {"a": 5.47, "b": 4.146, "c": 8.089}, "sites": [["Mg", "4c", 0.1664, 0.25, 0.0979], ["Pd", "4c", 0.0694, 0.25, 0.7643], ["Pd", "4c", 0.1571, 0.25, 0.4272]], "relaxed_in": "r²SCAN", "starting_structure": "a calculated one from the Materials Project"}, "values": {"seebeck_coefficient_microvolt_per_K": null}, "ground_state": {"method": "r²SCAN", "program": "dft", "energy_above_hull_meV_per_atom": 0, "magnetic_order": "none"}, "notes_on_the_results": {"notes": ["The interpolation misses further points by about 14 meV, which is more than our check allows. So the figures are only a guide, and aren't counted as this crystal's values.", "The undoped crystal's own electrons and holes change the coefficient by 10 μV/K or more up to 10²¹ per cm³ at 300 K, up to 10²¹ at 600 K and up to 10²¹ at 900 K, and the second set's often at heavier doping and lower temperature too. Those values hang on the overlap, and on giving electrons and holes the same relaxation time.", "The bands have an overlap of 1.31 eV, against an overlap of 1.23 eV without spin–orbit coupling. A narrow gap or an overlap can change much with the method, and these results with it.", "Within 0.3 eV of their bottom, the conduction bands have minima at a point near k = (0.43, 0.01, 0.04) (2 valleys), at a point near k = (0.19, 0.36, 0) (4 valleys, 0.07 eV higher) and at a point near k = (0, 0.48, 0.15) (4 valleys, 0.13 eV higher). Here k is in the reciprocal axes of the conventional cell. Valleys with a barrier of under 15 meV between them count as one.", "BoltzTraP2 interpolated the bands from 817 k-points that symmetry leaves distinct, and misses further points in and around the overlap by about 14 meV.", "If the real crystal has a gap, even HSE06 may leave it too narrow or closed, since the structure was relaxed without one, which can move the bonds that set it.", "The undoped values hang on the overlap, and the coefficient above all on the assumption that electrons and holes have the same relaxation time.", "The highest power factor is sought among the dopings of 10¹⁷ to 10²¹ per cm³ that give the coefficient the carriers' own sign, and leave the Fermi level within 0.5 eV of the overlap. At 300, 600 and 900 K it is still rising at one of those limits. At 300, 600 and 900 K its coefficient is under 100 μV/K in size, so the carriers' own conduction of heat would leave a poor thermoelectric."]}, "run_times": {"this_property": ["r²SCAN+SOC single point with band energies, 7 runs (12 atoms, 288 k-points): from 43 s (bands at 48 k-points) to 97 s (bands at 136 k-points) on 16 vCPUs (AMD EPYC), summing to 7.5 min.", "BoltzTraP2, band interpolation and Boltzmann transport (12 atoms, 20 bands, 817 irreducible k-points): 39 s on 4 vCPUs (AMD EPYC).", "BoltzTraP2, band interpolation and search for valleys (12 atoms, 20 bands, 817 irreducible k-points): 24 s on 4 vCPUs (AMD EPYC).", "Together these used 2.1 vCPU-hours."]}}